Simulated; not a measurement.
{"material": "perovskite SrTiO₃ with 4 Ba for Sr in 8 formula units, with its cations in a quasi-random order, as a (111) film at −2% biaxial strain", "wanted": "its permittivity, soft modes and gap, as a capacitor's dielectric", "series": ["perovskite SrTiO₃ with 4 Ba for Sr in 8 formula units, with its cations in a quasi-random order, as a (hkl) film at −2% biaxial strain: the film's plane changes", "perovskite SrTiO₃ with 4 Ba for Sr in 8 formula units, with its cations in a quasi-random order, as a (111) film under biaxial strain: the strain changes", "perovskite SrTiO₃ with n times 1 Ba for Sr, with its cations in a quasi-random order, as a (111) film at −2% biaxial strain: the share changes", "perovskite SrTiO₃ with 4 M for Sr in 8 formula units, with its cations in a quasi-random order, as a (111) film at −2% biaxial strain: M changes"], "method": "Plane-wave PAW DFT in VASP 6.6.1 (a patched build, r10), at 0 K and without spin, in a neutral periodic cell, Sr₄Ba₄Ti₈O₂₄. It has a cutoff of 600 eV, mostly the GW potentials, a correction for Pulay stress, and 8 k-points, moved a quarter of a step off Γ. Its cations' order is the one in that cell whose pair correlations are nearest to a random alloy's. The learned potential PET-MAD searched for distortions from 33 shaken starts, and PBEsol relaxed its lowest minimum. As the cell repeats, its added Ba atoms form an endless network of sites under 4 Å apart. Each functional relaxed the atoms and the lattice itself, and went on downhill wherever a vibration at Γ was unstable, alone or with a strain, whose stiffness was taken from the learned potential. So only distortions with this cell's period were tried. The film is a bulk cell with no surfaces, which can stretch and shear out of its plane. Its strain is counted from the stress-free cell's lattice in the same functional, made cubic at its own volume, and is positive in tension. Force constants are by central differences: along all 117 directions in PBEsol, and along the soft and polar ones (19 in r²SCAN+rVV10 and 16 in the LDA) in the others, with PBEsol's between the rest. Optical permittivities and Born charges are by perturbation theory, which VASP doesn't have for meta-GGAs. So each permittivity that is labelled r²SCAN+rVV10 has that functional's structure and forces, but PBEsol's optical part and Born charges on that structure. For fields of 1 MV/cm, the atoms are relaxed at fixed strain under the field's forces on their zero-field Born charges, with the symmetry that the field leaves. Gaps are on a finer mesh through Γ. A hybrid's is for the r²SCAN+rVV10 structure, as PBEsol's gap there plus the hybrid's change from it on a coarse mesh. The dielectric-dependent hybrid is PBE0 with its share of exact exchange set to 1 over PBEsol's mean optical permittivity there.", "definitions": "Permittivities are relative and at fixed strain, for one domain with classical ions at 0 K, and have no part from moving walls, hopping defects or carriers. a, b and c are the conventional axes of the ideal perovskite structure, as this cell deforms them. Where it shears them, values along a, b and c are along the three perpendicular directions that lie nearest to them. A mean is a third of the trace. A numerical range is for every force constant being 0.1 eV/Å² stiffer or softer, and a permittivity is given as over a value where a direction that carries a dipole is too flat to resolve. The permittivity between two fields is the change in electric displacement over the change in field, each applied to the relaxed cell. An axis's soft mode is the lowest transverse vibration that gives at least a tenth of the ions' permittivity along it, or else the one that gives most. Where several give about a tenth, a slight change in the forces can change which that is. Even with no strain, a film's plane can split equal vibrations, and so their share. A negative frequency is an imaginary one. A polar distortion is one that allows a polarisation which the ions on their ideal sites wouldn't, and may be only a dopant's off-centring. Shifts are from the nearest ideal sites, less the anions' mean shift. Their polarisation has no part from the electrons, and includes that of the atoms that move around a dopant or vacancy, which isn't ferroelectricity. Space groups hold within 0.012 Å, and coordinations are Hoppe's effective ones. A cell's framework is the bonds of the cations on Ti's sites, up to 1.3 times each one's mean length. The cell counts as its phase while it keeps most of the ideal framework's bonds, gains few others, and keeps roughly its shape, so it may be tilted, distorted, or rebuilt around a dopant.", "known_errors": ["Against measurements, where the first method is judged by marks that were set beforehand. In these checks alone, a cell with any polar distortion counts as having a 1/ε of 0, since none of the measured crystals is ferroelectric.", "1/ε of titanates and KTaO₃ at room temperature, in r²SCAN+rVV10, PBEsol and the LDA: 5 values are off by a mean 46%, 61% and 32%, or with signs −43%, −61% and −12% (mark 20%). That misses. Scored again afterwards, with each polar cell's own permittivity: 5 values are off by a mean 36%, 42% and 32%, or with signs −33%, −41% and −12%.", "1/ε of rutile, titanates and BaZrO₃ under 50 K, in r²SCAN+rVV10, PBEsol and the LDA: 6 values are off by a mean 32%, 49% and 31%, or with signs −27%, −49% and −2.7% (mark 20%). That misses.", "1/ε between undoped oxides or their axes, in r²SCAN+rVV10, PBEsol and the LDA: 20 changes are off by 23%, 24% and 26% of their mean size (mark 50%); the sign is right in 20, 20 and 20 of 20 (mark 80%). That passes. Scored again afterwards, with each polar cell's own permittivity: 20 changes are off by 24%, 26% and 26% of their mean size; the sign is right in 20, 19 and 20 of 20.", "1/ε with doping or alloying, in rutile, perovskites and MgO, where Al in rutile has only a sign, in r²SCAN+rVV10, PBEsol and the LDA: 7 changes are off by 132%, 122% and 136% of their mean size (mark 50%); the sign is right in 8, 5 and 7 of 10 (mark 80%). That misses. Scored again afterwards, with each polar cell's own permittivity: 7 changes are off by 62%, 72% and 63% of their mean size; the sign is right in 8, 6 and 7 of 10.", "Whether a crystal, alloy or strained film is ferroelectric when cold, in r²SCAN+rVV10, PBEsol and the LDA: it's right in 17, 15 and 17 of 19 (mark 80%). That passes.", "Anatase's soft mode under strain, with no measurement on strained rutile, in r²SCAN+rVV10, PBEsol and the LDA: 3 changes are off by 113%, 121% and 62% of their mean size (mark 50%); the sign is right in 3, 3 and 3 of 3 (mark 100%). That misses.", "SrTiO₃'s permittivity between ±1 MV/cm at room temperature, from a fit that is probably extrapolated, and which of two directions in rutile a field lowers more, in r²SCAN+rVV10, PBEsol and the LDA: 1 value is off by 39%, 54% and 17%, or with signs 39%, 54% and 17% (mark 30%); the sign is right in 1, 1 and 1 of 1 (mark 100%). That misses.", "Undoped oxides' soft modes at room temperature, in r²SCAN+rVV10, PBEsol and the LDA: 11 values are off by a mean 17%, 27% and 15%, or with signs −14%, −27% and −9% (mark 15%). That misses.", "Lattice constants from rutile to RuO₂, IrO₂ and SnO₂, in r²SCAN+rVV10, PBEsol and the LDA: 6 changes are off by 10%, 17% and 16% of their mean size (mark 20%); the sign is right in 6, 6 and 6 of 6 (mark 100%). That passes.", "Undoped oxides' lattice constants at room temperature, in r²SCAN+rVV10, PBEsol and the LDA: 12 values are off by a mean 0.2%, 0.3% and 1.2%, or with signs −0.2%, −0.3% and −1.2% (mark 0.5%). That passes.", "Undoped oxides' optical permittivity, which for the first method is PBEsol's on its structure, in r²SCAN+rVV10, PBEsol and the LDA: 7 values are off by a mean 15%, 16% and 15%, or with signs 15%, 16% and 15% (mark 10%). That misses.", "Undoped oxides' gaps, mostly optical ones, in HSE06, the dielectric-dependent hybrid, r²SCAN+rVV10, PBEsol and the LDA: 18 values are off by a mean 8%, 6%, 29%, 42% and 40%, or with signs −2.6%, 3.0%, −29%, −42% and −40% (mark 10%); 11 changes are off by 38%, 20%, 38%, 48% and 43% of their mean size (mark 50%); the sign is right in 10, 11, 10, 9 and 10 of 11 (mark 80%). That passes.", "Undoped SrTiO₃ is slightly ferroelectric here in r²SCAN+rVV10 and PBEsol, but not in the LDA, so a change that undoes this can raise its permittivity. The real crystal isn't polar even when cold, because of its ions' quantum motion, which is left out here.", "A ferroelectric cell's permittivity is that of one frozen domain. So a dopant or strain that makes it more polar can lower it here, and yet raise it at room temperature, by bringing the Curie point nearer. No such permittivity has a check against measurements.", "A finer k-mesh moved a soft mode's force constant by up to 0.1 eV/Å² in rutile, anatase and SrTiO₃, which is about 3% of a permittivity of 100, and 30% of one of 1,000. Equivalent axes can differ by as much. Four cases were repeated whole on finer meshes, which moved their gaps by under 1%.", "In the first 63 repeats in Quantum ESPRESSO, with other potentials, PBEsol's 1/ε differed by a median 3%. Soft crystals differed more: KTaO₃'s permittivity was about 330 here and 2,500 there, and BaO's 109 and 75.", "A doped cell is one arrangement, and not an average over them. So the arrangement, and the cell's shape, can decide the sign of a change, and of a trend with the share.", "The learned potential slightly favours polar forms. Of the first 135 cells that were searched again from another seed, two ended lower, by 1 and 4 meV per formula unit. "], "doubts": ["Some of these results are doubtful; see the notes after them."], "static_permittivity_normal_to_the_film": {"r²SCAN+rVV10": 147, "PBEsol": 134, "LDA": "over 2300"}, "static_permittivity_along_a_b_c": {"r²SCAN+rVV10": [150, 150, 158], "PBEsol": [143, 143, 153], "LDA": ["over 1000", "over 1000", "over 970"]}, "mean_static_permittivity": {"r²SCAN+rVV10": 153, "PBEsol": 146, "LDA": "over 990"}, "principal_static_permittivities": {"r²SCAN+rVV10": [146, 154, 159], "PBEsol": [133, 149, 157], "LDA": [330, 406, "over 2300"]}, "optical_permittivity_along_a_b_c": {"PBEsol on the r²SCAN+rVV10 structure": [6.32, 6.32, 6.32], "PBEsol": [6.29, 6.29, 6.29], "LDA": [6.52, 6.52, 6.48]}, "normal to the film": {"static_permittivity's_numerical_range": {"r²SCAN+rVV10": [139, 156], "PBEsol": [127, 142], "LDA": [2310, "no upper bound"]}, "permittivity_between_fields_of_±1_MV_per_cm": {"r²SCAN+rVV10": 333, "PBEsol": 352, "LDA": 285}, "polarisation_gained_in_each_field_uC_per_cm2": {"r²SCAN+rVV10": [50.47, 8.4], "PBEsol": [54.07, 8.12], "LDA": [25.11, 25.11]}, "energy_stored_in_each_field_J_per_cm3": {"r²SCAN+rVV10": [3.82, 3.71], "PBEsol": [3.34, 3.65], "LDA": [6.56, 6.56]}}, "soft_mode_along_a_b_c_per_cm": {"r²SCAN+rVV10": [135, 135, 100], "PBEsol": [135, 135, 92], "LDA": [10, 10, 10]}, "its_share_of_the_ions'_permittivity": {"r²SCAN+rVV10": [0.13, 0.13, 0.18], "PBEsol": [0.14, 0.14, 0.11], "LDA": [0.97, 0.97, 0.96]}, "the_cell's_lowest_and_highest_optical_vibration_per_cm": {"PBEsol": [92, 825]}, "gap_eV": {"r²SCAN+rVV10": 2.36, "PBEsol": 1.97, "LDA": 1.79, "HSE06": 3.46, "dielectric-dependent hybrid": 3.37}, "dielectric-dependent_hybrid's_share_of_exact_exchange": 0.158, "space_group": {"r²SCAN+rVV10": "Cc, with a polar distortion", "PBEsol": "Cc, with a polar distortion", "LDA": "C2/c"}, "a_b_c_A": {"r²SCAN+rVV10": [3.911, 3.911, 3.913], "PBEsol": [3.903, 3.903, 3.905], "LDA": [3.865, 3.865, 3.866]}, "angles_deg": {"r²SCAN+rVV10": [88.8, 88.8, 88.8], "PBEsol": [88.8, 88.8, 88.8], "LDA": [88.8, 88.8, 88.8]}, "volume_per_formula_unit_A3": {"r²SCAN+rVV10": 59.82, "PBEsol": 59.46, "LDA": 57.7}, "mean_polar_shift_of_Ti_along_a_b_c_A": {"r²SCAN+rVV10": [-0.051, -0.051, -0.052], "PBEsol": [-0.055, -0.055, -0.057], "LDA": [0.0, 0.0, 0.0]}, "polarisation_of_the_ions'_shifts_by_formal_charges_uC_per_cm2": {"r²SCAN+rVV10": 12.7, "PBEsol": 14.3, "LDA": 0.0}, "mean_angle_at_the_anions_that_join_octahedra_deg": {"r²SCAN+rVV10": 175.7, "PBEsol": 175.3, "LDA": 178.5}, "as_a_film": {"normal_along_a_b_c": [0.58, 0.58, 0.58], "mean_stress_in_the_plane_GPa": {"r²SCAN+rVV10": -7.7, "PBEsol": -7.3, "LDA": -8.2}, "energy_over_the_stress-free_cell_meV_per_formula_unit": {"r²SCAN+rVV10": 54.7, "PBEsol": 51.7, "LDA": 57.6}}, "what_explains_them_in_r²SCAN+rVV10": {"by_element": {"Sr": {"mean_bond_A": 2.736, "shortest_bond_A": 2.687, "coordination": 11.8, "largest_shift_A": 0.08, "mean_PBEsol_born_charge_along_a_b_c_e": [2.59, 2.59, 2.58]}, "Ba": {"mean_bond_A": 2.786, "shortest_bond_A": 2.727, "coordination": 11.9, "largest_shift_A": 0.05, "mean_PBEsol_born_charge_along_a_b_c_e": [2.78, 2.78, 2.79]}, "Ti": {"mean_bond_A": 1.947, "shortest_bond_A": 1.882, "coordination": 5.8, "largest_shift_A": 0.1, "mean_PBEsol_born_charge_along_a_b_c_e": [7.02, 7.02, 7.01]}, "O": {"largest_shift_A": 0.06, "mean_PBEsol_born_charge_along_a_b_c_e": [-3.23, -3.23, -3.23]}}, "framework's_bonds": {"ideal": 48, "lost": 0, "new": 0}, "valence_edge": {"over_the_mean_potential_at_the_oxygen_cores_eV": 122.16, "elements'_shares": {"O": 0.99}}, "conduction_edge": {"over_the_mean_potential_at_the_oxygen_cores_eV": 124.52, "elements'_shares": {"Ti": 0.93, "O": 0.05}}}, "changes": {"from": "perovskite SrTiO₃ with 4 Ba for Sr in 8 formula units, with its cations in a quasi-random order, as a (111) film at 0% biaxial strain", "1000 over the static permittivity normal to the film": {"r²SCAN+rVV10": -1.0, "PBEsol": 0.0, "LDA": -3.6, "methods_agree_on_the_sign": "too close to tell", "note": "In the LDA this change is only an estimate, since a direction in this cell is too flat to resolve. With a force constant of 0.02 eV/Å² there, 1000 over that cell's permittivity is 0.1, but it could be from 0 to 0.4."}, "1000 over the mean static permittivity": {"r²SCAN+rVV10": -2.6, "PBEsol": -2.0, "LDA": -4.1, "methods_agree_on_the_sign": "yes", "note": "In the LDA this change is only an estimate, since a direction in this cell is too flat to resolve. With a force constant of 0.02 eV/Å² there, 1000 over that cell's permittivity is 0.2, but it could be from 0 to 1.0."}, "the permittivity between fields of ±1 MV/cm normal to the film": {"r²SCAN+rVV10": -60.0, "PBEsol": -51.0, "LDA": -46.0, "methods_agree_on_the_sign": "yes"}, "the gap, in eV": {"r²SCAN+rVV10": -0.14, "PBEsol": -0.14, "LDA": -0.16, "HSE06": -0.15, "dielectric-dependent hybrid": -0.21, "methods_agree_on_the_sign": "yes"}}, "a_further_search": "A search three times as long as the first, from another seed, ended no more than 0.5 meV per formula unit lower in PBEsol.", "r²SCAN+rVV10_structure": {"cell_A": [[7.821, 0.079, 0.082], [0.079, 7.821, 0.082], [0.079, 0.079, 7.825]], "fractional_positions": {"Sr": "0.9976 0.9973 0.9970; 0.9973 0.9976 0.4970; 0.9972 0.4963 0.4966; 0.4963 0.9972 0.9966", "Ba": "0.9989 0.4987 0.9988; 0.4987 0.9989 0.4988; 0.4985 0.4985 0.9986; 0.4985 0.4985 0.4986", "Ti": "0.2441 0.2438 0.2470; 0.2438 0.2441 0.7470; 0.2426 0.7489 0.2460; 0.2425 0.7488 0.7453; 0.7488 0.2425 0.2453; 0.7489 0.2426 0.7460; 0.7473 0.7479 0.2443; 0.7479 0.7473 0.7443", "O": "0.2504 0.2456 0.0021; 0.0018 0.2489 0.2548; 0.2477 0.0018 0.2509; 0.2456 0.2504 0.5021; 0.0018 0.2477 0.7509; 0.2489 0.0018 0.7548; 0.2496 0.7580 0.0024; 0.0018 0.7555 0.2532; 0.2472 0.5025 0.2544; 0.2454 0.7549 0.5023; 0.0019 0.7582 0.7516; 0.2476 0.5026 0.7494; 0.7549 0.2454 0.0023; 0.5026 0.2476 0.2494; 0.7582 0.0019 0.2516; 0.7580 0.2496 0.5024; 0.5025 0.2472 0.7544; 0.7555 0.0018 0.7532; 0.7532 0.7588 0.0025; 0.5027 0.7565 0.2488; 0.7553 0.5030 0.2540; 0.7588 0.7532 0.5025; 0.5030 0.7553 0.7540; 0.7565 0.5027 0.7488"}}, "notes_on_the_results": {"doubts": ["In the LDA a vibration that carries a dipole is so soft that the static permittivity normal to the film is uncertain by more than 20%.", "The functionals differ more than twofold on the static permittivity normal to the film.", "The cell has a polar distortion in r²SCAN+rVV10 and PBEsol but not in the LDA, so their static permittivities lie on opposite sides of a polar instability.", "The dopants have one of several orientations to the film, the same at every strain. In the stress-free cell, PBEsol's permittivity is 66.7 normal to this plane, and 66.7 to 134 over the planes that are equivalent without dopants or distortions.", "In r²SCAN+rVV10 and PBEsol a field of 1 MV/cm seems to switch the cell to another polarisation or form, which may even lie slightly lower, so the permittivity between the fields includes that jump, and may not be reversible.", "In r²SCAN+rVV10 and PBEsol the cell is polar, so its permittivity may be a frozen ferroelectric's, and far from that at room temperature.", "In the LDA a vibration is so flat that the space group, and the directions of any tilts or polarisation, aren't settled."]}, "run_times": ["a search with the learned potential PET-MAD, 3 runs (40 atoms): 189 to 343 s each on 16 vCPUs (AMD EPYC).", "PBEsol relaxation in VASP, 6 runs (40 atoms): 262 to 583 s each on 32 vCPUs (AMD EPYC, Intel Xeon).", "PBEsol forces on displaced atoms in VASP, 14 runs (40 atoms): 1,322 to 3,029 s each on 32 vCPUs (AMD EPYC, Intel Xeon).", "r²SCAN+rVV10 relaxation in VASP, 3 runs (40 atoms): 947 to 1,795 s each on 32 vCPUs (AMD EPYC).", "PBEsol permittivity and Born charges by perturbation theory in VASP, 3 runs (40 atoms): 2,344 to 9,517 s each on 32 vCPUs (AMD EPYC, Intel Xeon).", "r²SCAN+rVV10 forces on displaced atoms in VASP, 15 runs (40 atoms): 825 to 2,103 s each on 32 vCPUs (AMD EPYC, Intel Xeon).", "r²SCAN+rVV10 relaxation under constant forces in VASP, 5 runs (40 atoms): 957 to 1,960 s each on 32 vCPUs (AMD EPYC, Intel Xeon).", "r²SCAN+rVV10 levels on a fine mesh in VASP (40 atoms): 1,226 s on 32 vCPUs (Intel Xeon).", "PBEsol relaxation under constant forces in VASP, 2 runs (40 atoms): 596 to 703 s each on 32 vCPUs (AMD EPYC, Intel Xeon).", "PBEsol levels on a fine mesh in VASP, 3 runs (40 atoms): 394 to 875 s each on 32 vCPUs (AMD EPYC, Intel Xeon).", "LDA relaxation in VASP, 2 runs (40 atoms): 1,263 to 1,304 s each on 32 vCPUs (AMD EPYC).", "LDA forces on displaced atoms in VASP, 3 runs (40 atoms): 535 to 1,559 s each on 32 vCPUs (AMD EPYC, Intel Xeon).", "LDA permittivity and Born charges by perturbation theory in VASP (40 atoms): 1,295 s on 32 vCPUs (AMD EPYC).", "LDA relaxation under constant forces in VASP (40 atoms): 451 s on 32 vCPUs (Intel Xeon).", "LDA levels on a fine mesh in VASP (40 atoms): 570 s on 32 vCPUs (AMD EPYC).", "HSE06 single point in VASP, 2 runs (40 atoms): 1,216 to 1,318 s each on 32 vCPUs (AMD EPYC, Intel Xeon).", "dielectric-dependent hybrid single point in VASP (40 atoms): 964 s on 32 vCPUs (Intel Xeon)."]}